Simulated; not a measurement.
{"formula": "Cs3K2TlF6", "space_group": "C2/m", "property": "spin–orbit splittings at the band edges", "method": {"name": "r²SCAN with spin–orbit coupling", "program": "dft", "known_error": "In our tests on 11 semiconductors with no atom heavier than tellurium, r²SCAN's split-off energies were typically 5% under the measured ones (in Carrier and Wei, arXiv:cond-mat/0403409), while its gaps are usually too narrow, and its spin splittings have had only one test against measurement (Sakano et al., arXiv:1205.3005)."}, "notes": ["The bands, and so the gap, were made self-consistent with spin–orbit coupling, with no atom moved.", "The crystal has an inversion, which with time reversal keeps every level twofold, so no band's spins are split.", "Coordinates of k are in the reciprocal axes of the conventional cell.", "The remaining notes are on the crystal's structure and ground state.", "Without spin–orbit coupling, the gap in r²SCAN of a halide of Tl or Pb is typically about 10% too narrow.", "With spin–orbit coupling a gap in r²SCAN is usually too narrow, so it needn't be nearer the real one than the gap without."], "structure": {"cell": {"a": 17.597, "b": 4.029, "c": 8.091, "beta": 103.49}, "sites": [["Cs", "2a", 0, 0, 0], ["Cs", "4i", 0.3345, 0, 0.6666], ["K", "4i", 0.3319, 0, 0.1639], ["Tl", "2c", 0, 0, 0.5], ["F", "4i", 0.1639, 0, 0.6044], ["F", "4i", 0.1736, 0, 0.0678], ["F", "4i", 0.4907, 0, 0.2576]], "relaxed_in": "r²SCAN", "starting_structure": "a calculated one from the Alexandria database"}, "values": {"r²SCAN_gap_without_the_coupling_eV": 4.55, "r²SCAN_gap_with_the_coupling_eV": 4.31, "valence_top_at": "zone-boundary point k = (0.5, 0.5, −0.5)", "conduction_bottom_at": "zone-boundary point k = (1, 0, −0.5)", "valence_spin_splitting_meV": 0, "valence_spin_splitting_coefficient_α_eV_Å": 0, "conduction_spin_splitting_meV": 0, "conduction_spin_splitting_coefficient_α_eV_Å": 0}, "ground_state": {"method": "r²SCAN", "program": "dft", "energy_above_hull_meV_per_atom": 32, "magnetic_order": "none"}, "notes_on_the_results": {"notes": ["Without the coupling, the conduction edge at the zone-boundary point k = (1, 0, −0.5) has three levels within 1.46 eV. With it, the second pair of levels there lies 1.03 eV higher than the first, and the third 1.69 eV higher. The closest fit to one threefold level has a split-off energy of 774 meV. That doesn't count as a value, since levels so far apart may be unrelated, and fit by chance.", "Without the coupling, the valence edge isn't a threefold level that lies clear of the other bands, so it gets no split-off energy."]}, "run_times": {"this_property": ["r²SCAN+SOC single point with band energies (12 atoms, 36 k-points, with a search for the band edges over many further k-points): 17 s on 16 vCPUs (Intel Xeon)."]}}